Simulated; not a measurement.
{"formula": "Yb2GeS4", "space_group": "P2_1/m", "property": "elastic stiffness", "method": {"name": "r²SCAN, from the stresses under small strains with the atoms relaxed, at 0 K", "program": "dft", "known_error": "In our tests of r²SCAN on semiconductors and insulators without moments, the bulk modulus was typically 6% from the measured one (167 crystals), and the shear modulus 4%, mostly too high (57)."}, "notes": ["The values leave out spin–orbit coupling.", "The remaining notes are on the crystal's structure and ground state.", "A real form can lie above another if it is made at high pressure or temperature. DFT can also misrank two forms, as r²SCAN puts rutile above anatase, and hcp Co above bcc.", "r²SCAN binds trivalent Yb too weakly, by about 0.6 eV for each Yb atom beyond its usual error, and divalent YbCl₂ by 0.4, in our tests against measurement.", "r²SCAN puts ytterbium's filled 4f states too high, so the real gap may be much wider than r²SCAN's."], "caution": "Some of these results are doubtful; see the notes after them.", "structure": {"cell": {"a": 6.497, "b": 6.621, "c": 7.613, "beta": 107.28}, "sites": [["Yb", "2e", 0.2215, 0.25, 0.0563], ["Yb", "2e", 0.2389, 0.25, 0.5584], ["Ge", "2e", 0.7528, 0.25, 0.1905], ["S", "2e", 0.5626, 0.25, 0.3871], ["S", "2e", 0.5646, 0.25, 0.897], ["S", "4f", 0.0088, 0.0023, 0.7487]], "relaxed_in": "r²SCAN", "starting_structure": "a calculated one from the Materials Project"}, "values": {"bulk_modulus_GPa": null, "shear_modulus_GPa": null, "young_modulus_GPa": null, "poisson_ratio": null, "elastically_stable": null, "elastic_constants_GPa": null, "density_g_per_cm3": 5.81}, "ground_state": {"method": "r²SCAN", "program": "dft", "energy_above_hull_meV_per_atom": 112, "magnetic_order": "none"}, "notes_on_the_results": {"notes": ["A strain of about 1% moves atoms by up to 0.35 Å, too far for the stresses to be taken as linear in it, so there are no reliable elastic constants. The crystal is very soft along that motion, or unstable. Atoms of the site S1, counting that element's sites in the structure's order, move furthest, one of them roughly along b, under the strain ε₂ = +1%, ε₄ = −1.5% (x along a and y in the plane of a and b).", "A linear fit to the stresses all the same gives, in GPa, C₁₁ = 89.3, C₁₂ = 17.4, C₁₃ = 28.8, C₂₂ = 64.1, C₂₃ = 22.3, C₃₃ = 100, C₄₄ = 15.9, C₅₅ = 31.7, C₆₆ = 17.2, C₁₅ = −8.7, C₂₅ = 5.9, C₃₅ = 1.5, C₄₆ = −2.1 (atoms relaxed under strains of about 1%, x along a and y in the plane of a and b). Hill's mean of those gives a bulk modulus of 42.3 GPa and a shear modulus of 23.8 GPa. These numbers may be far off, and don't count as results.", "The remaining notes are on the crystal's structure and ground state.", "Another structure of this formula, one built by analogy with a form of Ca₂GeS₄, in space group Pnma, lies 103 meV per atom below the crystal.", "Spin–orbit coupling takes the ground state's density of states at the Fermi level from 0.00 to 5.99 per eV per atom."]}, "run_times": {"this_property": ["r²SCAN relaxation in a fixed cell for the elastic constants, 8 runs (14 atoms, 990 k-points): from 6.5 min (5 steps) to 24 min (11 steps) on 16 vCPUs (AMD EPYC), summing to 1.9 h."]}}